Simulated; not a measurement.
{"formula": "C24H26N2O14Zn2", "space_group": "P-1", "property": "orbital make-up of the electronic states", "method": {"name": "r²SCAN+rVV10, with Löwdin's projections of the states", "program": "our DFT code", "known_error": "In our tests on 61 crystals, our DFT code and VASP agreed within 0.05 eV on a centre and 1 point on a share nine times in ten, but another choice of orbitals often changes a share by 10 to 60% of itself, and typically moves a centre by 0.1 eV, or by 0.3 for an early metal's d and 0.7 for a metal's p."}, "notes": ["Our DFT code projects the states on free atoms' orbitals, made orthogonal by Löwdin's method, and our own script averages over energy, so counts and shares are approximate.", "A shell's centre is the mean energy of the middle 80% of its filled states, over all its element's atoms, and its marks are the means around their 10% and 90% points. Its count includes its share of the bonds, so a formally empty shell has one too.", "What a shell has below the lowest energy that is counted, as in the 2s bands of N, O and F, is left out, so its count can be short.", "In our tests against measurement (in arXiv:1505.05245 and arXiv:2007.11150), r²SCAN put the d states of Zn and Cd 1.6 to 3.2 eV too high.", "Energies are from the valence-band top, and states are counted down to −12 eV, or −17 for Zn 3d. A shell may have gaps between its marks, so its centre is a mean and needn't be a level. Weight in a distant band can pull a mark far out, and the centre too.", "The shares of the highest filled and the lowest empty state are means over any states that are degenerate with them. Those within 0.3 eV can differ, since a flatter band nearby can outweigh that state.", "The rest of the states lies in shells that aren't named, such as most elements' outer s, or in no orbital, as between the atoms. Most metals' empty p shells aren't projected on, so their neighbours' counts and shares take in part of that weight.", "The remaining notes are on the crystal's structure and ground state.", "The gap in r²SCAN+rVV10 is typically 20 to 30% too narrow, by our tests."], "values": {"filled_shells": {"N 2p": {"electrons_per_atom": 3.5, "centre_eV": -5.46, "lower_mark_eV": -9.6, "upper_mark_eV": -2.4}, "H 1s": {"electrons_per_atom": 0.6, "centre_eV": -6.68, "lower_mark_eV": -9.5, "upper_mark_eV": -3.6}, "Zn 3d": {"electrons_per_atom": 9.9, "centre_eV": -5.46, "lower_mark_eV": -6.9, "upper_mark_eV": -3.5}, "C 2p": {"electrons_per_atom": 2.5, "centre_eV": -5.75, "lower_mark_eV": -9.4, "upper_mark_eV": -2.1}, "O 2p": {"electrons_per_atom": 4.8, "centre_eV": -4.55, "lower_mark_eV": -8.6, "upper_mark_eV": -1.8}}, "shares_within_0.3_eV_of_the_valence_band_top_percent": {"C 2p": 60, "O 2p": 33, "H 1s": 4, "the rest": 2}, "shares_within_0.3_eV_of_the_conduction_band_bottom_percent": {"C 2p": 70, "N 2p": 26, "O 2p": 1, "the rest": 3}, "shares_of_the_highest_filled_state_percent": {"C 2p": 60, "O 2p": 34, "H 1s": 4, "the rest": 2}, "shares_of_the_lowest_empty_state_percent": {"C 2p": 69, "N 2p": 26, "O 2p": 1, "the rest": 3}}, "structure": {"cell": {"a": 7.607, "b": 8.282, "c": 10.552, "alpha": 107.93, "beta": 95.73, "gamma": 92.64}, "sites": [["N", "2i", 0.0819, 0.0972, 0.281], ["H", "2i", 0.0599, 1.0087, 0.604], ["H", "2i", 0.1171, 0.7355, 0.4438], ["H", "2i", 0.1209, 0.3817, 0.8656], ["H", "2i", 0.1587, 0.5115, 0.3183], ["H", "2i", 0.1935, 0.2114, 0.8783], ["H", "2i", 0.212, 0.2282, 0.1747], ["H", "2i", 0.2461, 0.7833, 0.7548], ["H", "2i", 0.2979, 0.0339, 0.9716], ["H", "2i", 0.3009, 0.2399, 0.6538], ["H", "2i", 0.3789, 0.1013, 0.5125], ["H", "2i", 0.4201, 0.1033, 0.8852], ["H", "2i", 0.4363, 0.7917, 0.6246], ["H", "2i", 0.4509, 0.7811, 0.8498], ["Zn", "2i", 0.1364, 0.8558, 0.1774], ["C", "2i", 0.0096, 0.8894, 0.6143], ["C", "2i", 0.017, 0.4163, 0.4538], ["C", "2i", 0.0424, 0.7352, 0.5258], ["C", "2i", 0.1073, 0.4014, 0.342], ["C", "2i", 0.1388, 0.2416, 0.26], ["C", "2i", 0.2264, 0.7119, 0.9299], ["C", "2i", 0.3206, 0.7118, 0.8107], ["C", "2i", 0.4154, 0.2172, 0.5977], ["C", "2i", 0.4209, 0.5277, 0.6175], ["C", "2i", 0.4402, 0.8293, 0.3123], ["C", "2i", 0.4611, 0.6627, 0.5697], ["C", "2i", 0.4605, 0.3631, 0.5479], ["O", "2i", 0.1003, 0.2562, 0.8264], ["O", "2i", 0.1749, 0.5831, 0.9547], ["O", "2i", 0.2075, 0.8638, 0.0067], ["O", "2i", 0.2833, 0.7575, 0.2954], ["O", "2i", 0.343, 0.1387, 0.9562], ["O", "2i", 0.3385, 0.5441, 0.73], ["O", "2i", 0.4779, 0.9411, 0.2603]], "relaxed_in": "r²SCAN+rVV10", "starting_structure": "a measured one from the Crystallography Open Database"}, "ground_state": {"method": "r²SCAN+rVV10", "program": "our DFT code", "energy_above_hull_meV_per_atom": 169, "magnetic_order": "none"}, "run_times": {"this_property": ["Our DFT code, r²SCAN+rVV10 single point with density of states (68 atoms, 48 k-points, 336-point k-mesh for the density of states): 3.2 min on 16 vCPUs (AMD EPYC)."]}}